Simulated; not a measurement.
{"formula": "Ge5Te4S", "space_group": "Imm2", "property": "lattice thermal conductivity", "of": {"temperature_K": 300}, "method": {"name": "harmonic phonons by finite displacements in r²SCAN+rVV10", "program": "Our DFT code for the forces and phonopy 4.13 for the interpolation, with our own scripts for the force constants and sums", "known_error": "In our tests of r²SCAN, 11 of 136 crystals with a measured structure had an imaginary mode, and in 7 crystals whose lowest mode was at 20i to 73i cm⁻¹, VASP's lay within 9 cm⁻¹ of it."}, "notes": ["The values leave out spin–orbit coupling."], "caution": "The crystal's structure or ground state is in some doubt; see the notes after the results.", "structure": {"cell": {"a": 4.07, "b": 29.217, "c": 4.345}, "sites": [["Ge", "2a", 0, 0, 0], ["Ge", "4d", 0, 0.2, 0.0633], ["Ge", "4d", 0, 0.4055, 0.0676], ["Te", "4d", 0, 0.099, 0.1328], ["Te", "4d", 0, 0.3021, 0.1307], ["S", "2b", 0, 0.5, 0.1501]], "relaxed_in": "r²SCAN+rVV10", "starting_structure": "a calculated one from the Alexandria database"}, "values": {"conductivity_W_per_m_K": null}, "ground_state": {"method": "r²SCAN+rVV10", "program": "our DFT code", "energy_above_hull_meV_per_atom": 73, "magnetic_order": "none"}, "notes_on_the_results": {"notes": ["No conductivity was calculated, since the Boltzmann equation needs every phonon to be real.", "There are imaginary modes at 4 of the 5 wavevectors that were calculated. The lowest calculated mode is 69i cm⁻¹ at Γ. It has 66% of its kinetic energy on Ge, 22% on S and 12% on Te, and moves the atoms mostly along b. S moves furthest. So the crystal would distort at 0 K, unless zero-point motion prevents it. Heat can make such a structure stable, which harmonic phonons can't show.", "The remaining notes are on the crystal's structure and ground state.", "In r²SCAN+rVV10, a gap as narrow as this crystal's is often half the real one, or less."]}, "run_times": {"this_property": ["Our DFT code, r²SCAN+rVV10 single point (10 atoms, 200 k-points): 44 s on 4 vCPUs (AMD EPYC).", "Our DFT code, r²SCAN+rVV10 single point, 81 runs: from 16 s (10 atoms, 200 k-points) to 69 s (20 atoms, 100 k-points) on 16 vCPUs (AMD EPYC), summing to 55 min.", "Our DFT code, r²SCAN DFPT permittivity and Born charges with their ground state (10 atoms, 192 k-points, 1,152-point k-mesh for the density and further k-points of its own for the field's response): 3.5 min on 16 vCPUs (AMD EPYC).", "phonopy, phonon spectrum and thermal properties from given force constants (10 atoms): 2 s on 4 vCPUs (AMD EPYC).", "phonopy, phonon density of states from given force constants (10 atoms): 2 s on 4 vCPUs (AMD EPYC).", "Together these used 16 vCPU-hours."]}}